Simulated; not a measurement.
{"step": "HI* + O* → OH* + I*", "face": "IrAl(110)", "about": "Part of a network of reactions for the thermal atomic layer deposition of IrAl on itself. The slab was cut from the crystal at rev-vdW-DF2's lattice (a = 3.006 Å), and is 6.5 Å thick, with its lowest 50% of atoms held and Al and Ir outermost. In rev-vdW-DF2 it had the lowest surface energy, by only 1 to 3%, of 8 endings of 5 low-index faces that aren't polar, each in its smallest cell, at chemical potentials midway between those of the film's equilibria with its two neighbouring solids. In rev-vdW-DF2's tests of this slab with Cl, CO and an adatom, a finer k-mesh than the energies' moved an energy of adsorption by up to 0.04 eV (2.2%), a wider cell (where the site was the same) by 0.02 eV (1.0%), and more held layers by 0.08 eV (4.1%), where the percentages are of those energies' mean size.", "method": "Plane-wave PAW DFT in our DFT code. rev-vdW-DF2 made the structures and vibrations, from starts that learned potentials proposed, and r²SCAN+rVV10, optB88-vdW and RPBE are single points on those structures. optB88-vdW is close kin to rev-vdW-DF2, so their agreement shows little, and RPBE has no dispersion, so it binds large fragments too weakly. A star marks what is adsorbed. Each fragment is alone in its cell on a clean face, where a film that grows is crowded and rough. Energies are electronic, with no zero-point energy unless they say so. The slab is Al32Ir32, with its lowest 32 atoms held, in a cell of 1.02 nm² by 25 Å, with a dipole correction. Its k-mesh is 2×2 shifted for structures and 3×3 for energies, which are extrapolated from a Gaussian smearing of 0.2 eV. Each energy had a search for lower electronic states. rev-vdW-DF2's also tested for a magnet, and the other methods have spin only where it found one. Wavenumbers are with the slab held still, so by the reduced mass the stretch of a bond to one of its atoms is too low, by up to about half where that atom is much the lighter. Reactants and products are each at their lowest found, and apart, from runs that aren't among those timed here. Atoms count as bonded within 1.22 times the sum of their covalent radii plus 0.1 Å, and hollows of different stacking aren't told apart.", "search": "The learned potential PET-MAD began 18 scans and 40 guesses with the bonds half made, and refined the lowest, which it also tried at 24 other places. Another learned potential climbed from 32 copies of the lowest tops. DFT tried 2 of the lowest paths, and a lower one may exist. Moves between sites and conformers are taken to be faster than the step. One calculator jumped between all these structures, which is the likely cause of any warning on its trajectory's energy.", "known_errors": ["Against 15 barriers of small molecules on Ru, Rh, Ir and NiAl, derived from measurements (three are those of functionals that match molecular beams, one of them RPBE), the mean absolute error was 0.41 eV (46% of the mean size) in rev-vdW-DF2, 0.50 (55%) in r²SCAN+rVV10, 0.35 (39%) in optB88-vdW and 0.16 (18%) in RPBE. On average rev-vdW-DF2 put the 7 from the gas 0.56 eV (77%) too low, the 5 splittings on the surface 0.29 eV (31%) too low and the 3 recombinations 0.28 eV (22%) too high. In rev-vdW-DF2, 29 differences between them of over 0.2 eV (0.87 on average) were 58% off, and 86% had the right sign. So rev-vdW-DF2 missed our pass mark (0.2 eV and 25%, with differences under 50% off and 85% right in sign). RPBE met it. Trends between faces are barely tested. No measured case had a halogen, a precursor or a large ligand, or was on Mo or a silicide.", "A random 162 steps were searched again on PET-MAD alone, about three times as hard and from another seed. In rev-vdW-DF2 its top was over 0.1 eV lower (about 14% of a typical barrier) in 24, and that much higher in 11. Only 10 of the lower ones were converged saddles that lead to the products, and those were at most 0.5 eV lower.", "As a test of the program alone, VASP made r²SCAN+rVV10 single points on the same structures for 1099 steps of smaller fragments without spin. Its barriers differed from our DFT code's by a mean 0.004 eV (0.6% of their mean size), and by at most 0.03."], "outcome": "The top is a saddle that was converged on DFT's forces, with a negative curvature along its mode. DFT relaxations from its two sides gave the structures before and after it. Those could stop at 0.05 eV/Å, so either may be a shelf and no true minimum.", "top_above_the_reactants_eV": {"rev-vdW-DF2": -0.05, "r²SCAN+rVV10": -0.07, "optB88-vdW": -0.05, "RPBE": -0.03, "range": "0.04 eV, of values near zero (0.02 eV without RPBE)"}, "reaction_energy_eV": {"rev-vdW-DF2": -1.4, "r²SCAN+rVV10": -1.55, "optB88-vdW": -1.31, "RPBE": -1.35, "range": "0.24 eV, 17% of their mean size (0.24 eV without RPBE)", "signs": "agree"}, "rates": {"about": "By transition-state theory, at kT/h over the highest in free energy of the top and the two sides, with no tunnelling, diffusion or count of equivalent paths. Where two fragments meet, a constant is per site, and is to be multiplied by both coverages. The adsorbate's atoms vibrate harmonically on a rigid slab, with imaginary modes and those under 50 cm⁻¹ raised to that, which understates the entropy of what is loosely bound.", "°C": [200, 300, 400], "forward": {"rev-vdW-DF2_zero_point_change_to_the_top_eV": -0.01, "rev-vdW-DF2_prefactor_over_the_top_at_300_°C_per_s": "3.6e+12", "log10_rate_constant_per_s": {"rev-vdW-DF2": [13.0, 13.0, 13.0], "r²SCAN+rVV10": [13.0, 13.1, 13.1], "optB88-vdW": [13.0, 13.1, 13.0], "RPBE": [12.9, 12.9, 12.8], "range": [0.1, 0.2, 0.3], "range_without_RPBE": [0.0, 0.1, 0.1]}}, "backward": {"rev-vdW-DF2_zero_point_change_to_the_top_eV": -0.12, "rev-vdW-DF2_prefactor_over_the_top_at_300_°C_per_s": "6.1e+12", "log10_rate_constant_per_s": {"rev-vdW-DF2": [-0.4, 2.0, 3.6], "r²SCAN+rVV10": [-2.0, 0.7, 2.6], "optB88-vdW": [0.5, 2.8, 4.3], "RPBE": [0.0, 2.2, 3.8], "range": [2.5, 2.1, 1.7], "range_without_RPBE": [2.5, 2.1, 1.7]}}}, "in_rev-vdW-DF2": {"apart": {"HI*": "I to 1 Ir", "O*": "O to 2 Al and 1 Ir", "I*": "I to 1 Al and 2 Ir", "OH*": "O to 2 Al and 1 Ir"}, "along_the_path": {"before": {"eV_against_the_top_on_the_structures_mesh": -0.01, "parting_I1–H2_Å": 1.66, "forming_H2–O3_Å": 4.77, "bonded": "I to 1 Ir; O to 2 Al and 1 Ir"}, "top": {"eV_against_the_top_on_the_structures_mesh": 0.0, "parting_I1–H2_Å": 1.66, "forming_H2–O3_Å": 4.17, "bonded": "I to 1 Ir; O to 2 Al and 1 Ir"}, "after": {"eV_against_the_top_on_the_structures_mesh": -1.23, "parting_I1–H2_Å": 3.24, "forming_H2–O3_Å": 0.98, "bonded": "I to 1 Al and 1 Ir; O to 2 Al and 1 Ir"}}, "at_the_top": {"bonds_to_the_slab_Å": {"I1–Ir(s)": [2.71], "O3–Al(s)": [1.84, 1.84], "O3–Ir(s)": [2.19]}, "own_bonds_Å": {"I1–H2": 1.66}, "bader_charge_e": -1.26, "bader_charges_e": {"I1": 0.24, "H2": -0.06, "O3": -1.45}, "work_function_eV": {"clean": 5.22, "with_it": 4.62}, "d_band_centre_of_the_bonded_atoms_when_clean_eV": -1.69, "largest_move_of_a_slab_atom_Å": 0.14, "wavenumbers_cm-1": "111i 35 40 102 270 438 473 485 1993", "structure_Å": "I1 0.00 0.00 2.56; H2 1.60 -0.16 2.98; O3 0.38 3.32 1.03; Ir(s) -0.01 -0.06 -0.15; Al(s) -0.90 2.45 0.03; Al(s) 0.84 4.84 0.11; Ir(s) 1.84 2.32 -0.27"}}, "notes": ["In rev-vdW-DF2, r²SCAN+rVV10, optB88-vdW the top lies below the reactants or the products, so the barrier is only the rise to the higher of those."], "run_times": ["a search for a fragment's poses with the learned potential PET-MAD (66 atoms): 92 s on 16 vCPUs (AMD EPYC).", "a search for a step's saddles with the learned potential PET-MAD (67 atoms): 681 s on 16 vCPUs (AMD EPYC).", "rev-vdW-DF2 search for a saddle and its ends in our DFT code, with the learned potential PET-MAD choosing the steps (67 atoms): 424 s on 16 vCPUs (AMD EPYC).", "rev-vdW-DF2 relaxation of a slab in our DFT code (64 atoms): 18 s on 16 vCPUs (AMD EPYC).", "rev-vdW-DF2 single point on a slab in our DFT code, with a search for lower electronic states, 3 runs (64 to 67 atoms): 13 to 189 s each on 16 vCPUs (AMD EPYC).", "r²SCAN+rVV10 single point on a slab in our DFT code, with a search for lower electronic states, 2 runs (64 to 67 atoms): 79 to 120 s each on 16 vCPUs (AMD EPYC).", "optB88-vdW single point on a slab in our DFT code, with a search for lower electronic states, 2 runs (64 to 67 atoms): 30 to 39 s each on 16 vCPUs (AMD EPYC).", "RPBE single point on a slab in our DFT code, with a search for lower electronic states, 2 runs (64 to 67 atoms): 19 to 27 s each on 16 vCPUs (AMD EPYC).", "searches for saddles and their ends with a learned potential, and not DFT (67 atoms): 9 s on one shared H100.", "rev-vdW-DF2 force constants of an adsorbate by finite differences in our DFT code (67 atoms): 425 s on 16 vCPUs (Intel Xeon)."]}